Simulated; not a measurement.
{"series": "Interstitials at the perfect screw dislocation (glide set) in ZnSe", "what_changes": "the defect", "about": "These values are gathered from the members' own records, and the series may have further members that aren't given here. A pair of members is compared in the methods that have both. The methods disagree on it if two put it in opposite orders, each by more than any stated margin, and it's otherwise too close to tell if one is within that margin. Signs are counted likewise. A percentage is null where the mean size is within the margin. Agreement between methods doesn't show that they're right.", "quantities": [{"quantity": "the binding energy at the best place found, with the Fermi level at mid-gap unless a note says otherwise, in eV (positive for attraction)", "methods_and_checks": ["Plane-wave PAW DFT, on periodic arrays of dislocations 1 to 4 nm apart. r²SCAN relaxed the structures, and the other methods are single points. This kind of calculation missed its small check against measurements. In Si, r²SCAN binds neutral O 44% and neutral B 90% more strongly than measured, and neutral Au 53% more weakly, though measurements average over sites. A weaker check of sites, mostly against images of nitride alloys, passed with 9 of 10: in eight cases in GaN, AlN and diamond (four from one experiment) r²SCAN puts the solute on the observed side of the core, as its size alone would, and in GaN it picks the dislocation that gathers more Al, but not the one that gathers more Mg. Binding energies in other hosts, and the charge levels, are unchecked."], "members": [{"member": "H", "note": "Its charge is +1 at the core and +1 in the perfect crystal.", "r²SCAN": 0.99, "HSE06": 1.03, "dielectric-dependent r²SCAN hybrid": 1.04}, {"member": "Li", "note": "Its charge is +1 at the core and +1 in the perfect crystal. Its record lists doubts.", "r²SCAN": 0.46, "HSE06": 0.42, "dielectric-dependent r²SCAN hybrid": 0.48}, {"member": "Na", "note": "Its charge is +1 at the core and +1 in the perfect crystal. Its record lists doubts.", "r²SCAN": 0.86, "HSE06": 0.8, "dielectric-dependent r²SCAN hybrid": 0.89}, {"member": "Cl", "note": "Its charge is +1 at the core and +1 in the perfect crystal.", "r²SCAN": 2.56, "HSE06": 2.58, "dielectric-dependent r²SCAN hybrid": 2.57}, {"member": "Cu", "note": "Its charge is +1 at the core and +1 in the perfect crystal. Its record lists doubts.", "r²SCAN": 1.0, "HSE06": 0.9, "dielectric-dependent r²SCAN hybrid": 0.98}, {"member": "Ag", "note": "Its charge is +1 at the core and +1 in the perfect crystal.", "r²SCAN": 1.08, "HSE06": 1.07, "dielectric-dependent r²SCAN hybrid": 1.1}], "agreement": {"margin": 0.03, "all methods": {"on_each_member's_sign": {"agree": 6, "disagree": 0}, "on_each_pair's_order": {"agree": 14, "disagree": 0, "too_close_to_tell": 1}}, "HSE06 against r²SCAN": {"on_each_member's_sign": {"agree": 6, "disagree": 0}, "on_each_pair's_order": {"agree": 14, "disagree": 0, "too_close_to_tell": 1}, "mean_difference": -0.025, "mean_absolute_difference_as_percent_of_the_mean_size": 3.9, "mean_absolute_difference_in_changes_between_members_as_percent_of_their_mean_size": 8.7}, "dielectric-dependent r²SCAN hybrid against r²SCAN": {"on_each_member's_sign": {"agree": 6, "disagree": 0}, "on_each_pair's_order": {"agree": 14, "disagree": 0, "too_close_to_tell": 1}, "mean_difference": 0.0183, "mean_absolute_difference_as_percent_of_the_mean_size": 2.2, "mean_absolute_difference_in_changes_between_members_as_percent_of_their_mean_size": 3.7}}}]}